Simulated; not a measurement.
{"formula": "K2UO2Se2", "space_group": "C2/m", "property": "refractive index and optical absorption", "method": {"name": "r²SCAN with spin–orbit coupling, by independent particles, with the shift that would give HSE06's gap without the coupling, and without excitons, local fields or phonons", "program": "dft", "known_error": "In our tests it missed 15 measured gaps of compounds of Tl, Pb or Bi by 0.4 eV on average, mostly too low, and eight refractive indices were 4% too high."}, "notes": ["Each transition is smeared by 0.1 eV, which limits how well an onset is placed.", "The remaining notes are on the crystal's structure and ground state.", "The gap in r²SCAN is typically 20 to 30% too narrow, by our tests.", "With spin–orbit coupling a gap in r²SCAN is usually too narrow, so it needn't be nearer the real one than the gap without."], "caution": "Some of these results are doubtful; see the notes after them.", "structure": {"cell": {"a": 12.731, "b": 4.216, "c": 7.569, "beta": 120.9}, "sites": [["K", "4i", 0.1837, 0, 0.7121], ["U", "2a", 0, 0, 0], ["O", "4i", 0.1603, 0, 0.0703], ["Se", "4i", 0.4531, 0, 0.7154]], "relaxed_in": "r²SCAN", "starting_structure": "a guess, made by putting other elements into another crystal's structure, and relaxing or resizing it with learned potentials"}, "values": {"refractive_index_at_long_wavelengths": 2.17, "electronic_permittivity": 4.72, "refractive_index_at_589_nm": 2.65, "refractive_index_at_589_nm_by_polarisation": {"at 20° from a": 2.0, "at 11° from c": 2.62, "along b": 3.19}, "birefringence_at_long_wavelengths": 0.478, "birefringence_at_589_nm": 1.185, "abbe_number": null, "onset_of_direct_absorption_at_1_per_μm_eV": 2.02, "onset_above_band_gap_eV": 0.08, "onset_of_direct_absorption_at_10_per_μm_eV": 2.31, "direct_absorption_at_589_nm_per_μm": 3.0, "efficiency_of_an_ideal_solar_cell_0.5_μm_thick_by_direct_absorption_percent": 20.9}, "ground_state": {"method": "r²SCAN", "program": "dft", "energy_above_hull_meV_per_atom": 0, "magnetic_order": "none"}, "notes_on_the_results": {"notes": ["Every transition is moved up by 0.93 eV, which without the coupling would make the least direct gap 2.31 eV, as in HSE06. The coupling narrows r²SCAN's least direct gap by 0.30 eV, to 1.09 eV, which the shift makes 2.02 eV. It narrows r²SCAN's band gap by 0.31 eV, and the same change turns the 2.24 eV in HSE06 into 1.93 eV.", "Some polarisation reaches 1 per μm at 2.02 eV, and at 2.33 eV all of them do, a spread of 0.31 eV. The first polarisation lies along b and the last at 19° from a, 90° apart.", "Up to 9 eV, the mean ε₂, smoothed by 0.1 eV, has 6 peaks, of which the lowest in energy and the most prominent are 3.7 at 2.5 eV, 2.5 at 4.8 eV, 5.0 at 7.5 eV and 7.3 at 8.6 eV.", "Light of 589 nm lies above the direct gap, so the index there is the real part of a complex one, which we haven't tested and which can change fast with the wavelength. The mean index doesn't rise from 656 nm to 486, where it is 2.47 and 2.34, so it has no Abbe number.", "Sunlight (AM1.5G) offers 16.2 mA/cm² above the band gap of 1.93 eV, of which a film 500 nm thick on a mirror, with no reflection at its front, absorbs 14.0 by direct transitions. With only the radiative loss of a perfect absorber with that gap, a film's efficiency would be 20.9%.", "Without the coupling, by the same functional and shift, absorption would reach 1 per μm at 2.31 eV, which is 0.07 eV above its band gap of 2.24 eV; the spread between polarisations would be 0.09 eV; the index at 589 nm would be 2.53; a film's efficiency would be 15.6%.", "With an empty 5f shell, the real absorption can begin far under HSE06's gap. UO₃'s begins about 1 eV under it (Wei et al., Chem. Sci. 16, 6744, 2025), and uranyl salts absorb from 2.5 eV (Skrodzki et al., Sci. Rep. 8, 11629, 2018), though our HSE06 gives UO₂F₂ a gap of 5.0 eV. r²SCAN misplaces the f levels of uranium, so the transitions from or to them are unreliable."]}, "run_times": {"this_property": ["r²SCAN single point (7 atoms, 60 k-points): 9 s on 4 vCPUs (Intel Xeon).", "HSE06 single point with band energies, 2 runs (7 atoms, 108 k-points): 91 s (bands at 1 k-point) and 4.1 min (bands at 8 k-points) on 16 vCPUs (Intel Xeon).", "r²SCAN+SOC single point with band energies (7 atoms, 60 k-points, with a search for the band edges over many further k-points): 14 s on 16 vCPUs (Intel Xeon).", "r²SCAN+SOC single point with independent-particle optics (7 atoms, 108 k-points, 2,916-point k-mesh for the optics, 90 empty bands): 42 min on 16 vCPUs (Intel Xeon).", "r²SCAN single point with independent-particle optics (7 atoms, 108 k-points, 2,916-point k-mesh for the optics, 83 bands): 48 s on 16 vCPUs (Intel Xeon).", "r²SCAN single point with independent-particle optics (7 atoms, 108 k-points, 83 bands, k·p interpolation between the k-points): 89 s on 4 vCPUs (Intel Xeon).", "Together these used 13 vCPU-hours."]}}